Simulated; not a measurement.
{"reaction": "Ge(dmamp)2 + H2O → Ge(OH)(dmamp) + Hdmamp", "what": "Exchange of dmamp in bis(1-dimethylamino-2-methyl-2-propoxo)germanium with H2O, in the gas", "ligands": {"dmamp": "1-dimethylamino-2-methyl-2-propoxo", "OH": "hydroxo"}, "about": "Each species is calculated as one uncharged molecule in vacuum, in its lowest form found, whatever its form in a real solid, liquid or vapour. Molecules are chosen to fill series, and some have never been made.", "series": ["Exchange of dmamp in M(dmamp)2 with H2O, in the gas", "Exchange of X in GeX2 with H2O, in the gas", "Exchange of dmamp in Ge(dmamp)2 with a co-reactant, in the gas"], "method": {"program": "The DFT code, in Gaussian basis sets, with all electrons and scalar relativity (X2C).", "structures": "Shapes, conformers and spins were searched with the learned potential OrbMol-v2. The lowest few of each spin were then relaxed in PBE0-D3(BJ), which also gave the harmonic vibrations. That used x2c-TZVPPall on C and H, and the energies' basis on other atoms.", "energies": "Single points on those structures, each with a search for lower electronic states, in x2c-TZVPPall (quadruple zeta from K on) with added diffuse functions, and with no counterpoise correction. Open shells are unrestricted, and so is a singlet where that lowers it. Each species has the spin that is lowest in ωB97M-V, which is the main method. ωB97M(2) is a double hybrid.", "thermal_terms": "An ideal gas at 1 bar, of rigid rotors with PBE0-D3(BJ)'s unscaled harmonic vibrations. The entropy of modes under about 100 cm⁻¹ is damped by Grimme's formula. Only one conformer counts, so entropies and free energies of floppy molecules are rough. All the methods share these terms, and the spin–orbit shift.", "charges_and_bond_orders": "Intrinsic charges and spin populations come from the DFT code's own form of intrinsic atomic orbitals, and bond orders are Wiberg–Mayer indices in similar orbitals.", "spin_orbit_coupling": "Only degenerate radicals' first-order lowering is counted, from their PBE0 orbitals, or for a free atom from the DFT code's built-in PBE atom."}, "check_against_measurements": "This reaction counts as unchecked, as the check had too few cases like it. On 30 measured exchange enthalpies (nearly all the mean, per ligand, of replacing all of a centre's halides, methyls or hydrides with HF or water), ωB97M-V is off by a mean of 5 kJ/mol (11%), and passes the marks that were set beforehand.", "check_of_the_search": "Of 139 random reactions that were searched again, with 2.5 times the effort and other random starts, 0 of 263 species and 2 of 32 saddles came out over 4 kJ/mol lower. The largest fall in a barrier was 41 kJ/mol (13%). The reaction enthalpies moved by a mean of 0.1 kJ/mol (0.04%). That leaves out 1 whose repeat hadn't ended.", "products_less_reactants": {"enthalpy_at_298_K_kJ_per_mol": {"ωB97M-V": 20.1, "PBE0-D3(BJ)": 18.1, "r²SCAN-D4": 17.4, "ωB97M(2)": 19.3}, "agreement": "The 4 values agree on its sign. They span 3 kJ/mol, or 13% of ωB97M-V's.", "its_parts_kJ_per_mol": {"ωB97M-V electronic energy": 17.9, "spin–orbit shift": 0.0, "PBE0-D3(BJ) zero-point energy": 6.8, "heating to 298 K": -4.7}, "PBE0-D3(BJ)_entropy_at_298_K_J_per_mol_K": 52, "ωB97M-V_Gibbs_energy_at_1_bar_kJ_per_mol": {"298 K": 4, "500 K": -8, "700 K": -20}, "D3(BJ)_dispersion's_part_of_PBE0's_value_kJ_per_mol": 21.9}, "barrier": {"path": "One step, in the reactant's spin, in which one molecule of the co-reactant binds to the centre, and passes a hydrogen to the leaving ligand's donor atom. No other mechanism was searched, and one may be faster. Any complex of the two reactants isn't calculated here. Where a Lewis acid meets a base such as NH3 or H2O, the barrier from their complex can be higher by 100 kJ/mol or more.", "search": "It's the lowest found in 24 tries with the learned potential OrbMol-v2, refined in PBE0-D3(BJ). Only the potential's own saddle, which lies close by, was followed downhill to both sides.", "check_against_measurements": "This kind of step is unchecked, as the check had no such case. A check on 9 measured activation energies (of β-hydride elimination from alkyls of B, Al and Ga, and of the decay of SiH4, Si2H6 and GeH4) missed its marks, as only 5 gave a saddle in PBE0. With ωB97M-V added for such saddles, 9 of the same cases give one, and ωB97M-V is off by a mean of 10 kJ/mol (6.3%), and most on Si2H6, whose saddle lies under its products. Its changes between like molecules are 83% off, and too few are clear for a verdict.", "from_the_separate_reactants_to_the_saddle_without_tunnelling": {"enthalpy_at_298_K_kJ_per_mol": {"ωB97M-V": 59.5, "PBE0-D3(BJ)": 53.0, "r²SCAN-D4": 49.2, "ωB97M(2)": 66.0}, "agreement": "The 4 values agree on its sign. They span 17 kJ/mol, or 28% of ωB97M-V's.", "its_parts_kJ_per_mol": {"ωB97M-V electronic energy": 65.8, "spin–orbit shift": 0.0, "PBE0-D3(BJ) zero-point energy": -1.7, "heating to 298 K": -4.6}, "PBE0-D3(BJ)_entropy_at_298_K_J_per_mol_K": -150, "ωB97M-V_Gibbs_energy_at_1_bar_kJ_per_mol": {"298 K": 104, "500 K": 137, "700 K": 169}, "D3(BJ)_dispersion's_part_of_PBE0's_value_kJ_per_mol": -4.4}, "saddle_in_PBE0-D3(BJ)": {"imaginary_wavenumber_cm⁻¹": 774, "breaking": [{"bond": "O–H", "length_Å": 1.253, "order": 0.38}, {"bond": "Ge–O", "length_Å": 2.119, "order": 0.43}], "forming": [{"bond": "O–H", "length_Å": 1.165, "order": 0.45}, {"bond": "Ge–O", "length_Å": 2.089, "order": 0.47}], "moving_hydrogen's_intrinsic_charge_e": 0.36, "centre's_intrinsic_charge_e": 0.76, "atoms_Å": "Ge 0.000 0.000 0.000; O -1.241 0.356 1.310; C -2.223 1.358 1.356; C -3.589 0.729 1.089; C -2.231 1.961 2.759; C -1.979 2.430 0.269; N -0.594 2.541 -0.151; C 0.297 3.044 0.877; C -0.474 3.345 -1.349; H -3.572 0.214 0.129; H -4.378 1.486 1.075; H -3.823 0.006 1.872; H -2.379 1.163 3.488; H -1.294 2.463 2.997; H -3.043 2.683 2.867; H -2.371 3.400 0.615; H -2.543 2.150 -0.623; H -0.017 4.033 1.244; H 0.337 2.351 1.715; H 1.303 3.133 0.464; H -1.144 2.969 -2.120; H 0.550 3.297 -1.724; H -0.722 4.402 -1.163; O -1.515 -0.541 -1.379; C -1.386 -0.809 -2.769; C -2.697 -1.425 -3.238; C -1.152 0.513 -3.475; C -0.264 -1.828 -3.017; N 1.044 -1.414 -2.552; C 1.856 -0.808 -3.581; C 1.774 -2.482 -1.901; H -3.522 -0.742 -3.031; H -2.890 -2.362 -2.712; H -2.676 -1.629 -4.311; H -2.008 1.169 -3.308; H -0.262 1.003 -3.082; H -1.034 0.372 -4.551; H -0.250 -2.088 -4.087; H -0.545 -2.738 -2.480; H 1.328 0.007 -4.070; H 2.768 -0.402 -3.138; H 2.151 -1.535 -4.359; H 2.038 -3.296 -2.597; H 2.701 -2.083 -1.484; H 1.183 -2.889 -1.082; O -0.637 -1.977 0.216; H -1.328 -1.466 -0.695; H -1.153 -1.963 1.028"}}, "rates": {"method": "Transition-state theory for this one path, with no tunnelling or recrossing, for a free precursor molecule in 100 Pa of the co-reactant. It's capped where the step or its reverse would outrun the collisions of hard spheres 5 Å across. Where the two bind by over about 90 kJ/mol, most of the precursor can be held as their complex, and reacts more slowly than this. It's the forward rate alone, in the high-pressure limit, so a small molecule at a reactor's pressure can be far slower, and a surface far faster. The rates aren't checked against measurements, and an error of 10 kJ/mol changes one 8-fold at 300 °C. The methods share their entropies, whose error can be tenfold too, and isn't in the spread.", "200 °C": {"log10_of_the_rate_per_s": {"ωB97M-V": -4.6, "PBE0-D3(BJ)": -3.9, "r²SCAN-D4": -3.5, "ωB97M(2)": -5.3}, "spread_across_methods_in_powers_of_ten": 1.8, "in_ωB97M-V": {"set_by": "the saddle", "ΔH_kJ_per_mol": 59, "log10_of_the_prefactor_of_exp(−ΔH/RT)_per_s": 1.9}}, "300 °C": {"log10_of_the_rate_per_s": {"ωB97M-V": -3.5, "PBE0-D3(BJ)": -2.9, "r²SCAN-D4": -2.5, "ωB97M(2)": -4.1}, "spread_across_methods_in_powers_of_ten": 1.5, "in_ωB97M-V": {"set_by": "the saddle", "ΔH_kJ_per_mol": 60, "log10_of_the_prefactor_of_exp(−ΔH/RT)_per_s": 2.0}}, "400 °C": {"log10_of_the_rate_per_s": {"ωB97M-V": -2.7, "PBE0-D3(BJ)": -2.1, "r²SCAN-D4": -1.9, "ωB97M(2)": -3.2}, "spread_across_methods_in_powers_of_ten": 1.3, "in_ωB97M-V": {"set_by": "the saddle", "ΔH_kJ_per_mol": 60, "log10_of_the_prefactor_of_exp(−ΔH/RT)_per_s": 2.0}}}, "species": [{"species": "Ge(dmamp)2", "name": "bis(1-dimethylamino-2-methyl-2-propoxo)germanium", "formula": "C12H28GeN2O2", "spin": "singlet", "spins_tried": ["singlet", "triplet"], "starts_relaxed": {"by the learned potential": 46, "by DFT, until clearly higher": 5}, "in_PBE0-D3(BJ)": {"bonds_to_the_centre": [{"ligand": "dmamp", "count": 1, "binds": "by 2 of its 2 possible donor atoms", "distances_Å": {"Ge–O": 1.848, "Ge–N": 2.32}, "sum_of_those_bonds'_orders": 1.07, "ligand's_intrinsic_charge_e": -0.3}, {"ligand": "dmamp", "count": 1, "binds": "by 1 of its 2 possible donor atoms", "distances_Å": {"Ge–O": 1.872, "Ge–N": 2.536}, "sum_of_those_bonds'_orders": 0.93, "relaxed_force_constant_N_per_m": 214, "ligand's_intrinsic_charge_e": -0.36}], "angles_degrees": {"N–Ge–O": [77, 82], "O–Ge–O": [99]}, "centre's_charge_e": {"intrinsic": 0.65, "Bader": 1.25}, "dipole_moment_D": 0.88, "highest_filled_level_eV": -5.43, "orbital_gap_eV": 5.22, "zero_point_energy_kJ_per_mol": 1052.4, "entropy_at_298_K_J_per_mol_K": 616, "strongest_harmonic_infrared_bands_[cm⁻¹,km/mol]": [[968, 112], [2983, 158], [3000, 175], [3011, 140], [3126, 110]], "atoms_Å": "Ge 0.000 0.000 0.000; O -0.607 -0.677 1.609; C -1.862 -0.334 2.132; C -2.863 -1.456 1.864; C -1.718 -0.155 3.641; C -2.392 0.956 1.450; N -1.326 1.722 0.812; C -0.503 2.455 1.762; C -1.843 2.603 -0.222; H -2.928 -1.633 0.791; H -3.858 -1.201 2.240; H -2.537 -2.372 2.360; H -1.317 -1.073 4.074; H -1.036 0.658 3.888; H -2.684 0.054 4.107; H -2.937 1.581 2.171; H -3.080 0.674 0.654; H -1.104 3.163 2.347; H -0.009 1.758 2.435; H 0.265 3.007 1.219; H -2.375 2.005 -0.959; H -1.010 3.107 -0.715; H -2.515 3.365 0.194; O -1.513 -0.331 -1.051; C -1.416 -1.228 -2.119; C -2.824 -1.508 -2.628; C -0.594 -0.616 -3.255; C -0.836 -2.557 -1.597; N 0.364 -2.381 -0.791; C 1.595 -2.486 -1.552; C 0.403 -3.286 0.344; H -3.278 -0.580 -2.979; H -3.444 -1.908 -1.823; H -2.819 -2.223 -3.454; H -1.126 0.252 -3.649; H 0.375 -0.264 -2.899; H -0.434 -1.323 -4.072; H -0.662 -3.261 -2.423; H -1.600 -2.994 -0.953; H 1.581 -1.814 -2.406; H 2.439 -2.211 -0.918; H 1.754 -3.511 -1.921; H 0.446 -4.338 0.024; H 1.286 -3.071 0.948; H -0.471 -3.125 0.970"}}, {"species": "H2O", "name": "water", "formula": "H2O", "smiles": "O", "spin": "singlet"}, {"species": "Ge(OH)(dmamp)", "name": "(1-dimethylamino-2-methyl-2-propoxo)(hydroxo)germanium", "formula": "C6H15GeNO2", "spin": "singlet", "spins_tried": ["singlet", "triplet"], "starts_relaxed": {"by the learned potential": 38, "by DFT, until clearly higher": 4}, "in_PBE0-D3(BJ)": {"bonds_to_the_centre": [{"ligand": "OH", "count": 1, "distances_Å": {"Ge–O": 1.844}, "bond_order": 0.78, "relaxed_force_constant_N_per_m": 257, "ligand's_intrinsic_charge_e": -0.49}, {"ligand": "dmamp", "count": 1, "binds": "by 2 of its 2 possible donor atoms", "distances_Å": {"Ge–O": 1.824, "Ge–N": 2.199}, "sum_of_those_bonds'_orders": 1.21, "ligand's_intrinsic_charge_e": -0.22}], "angles_degrees": {"N–Ge–O": [80, 88], "O–Ge–O": [99]}, "centre's_charge_e": {"intrinsic": 0.71, "Bader": 1.24}, "dipole_moment_D": 3.96, "highest_filled_level_eV": -6.27, "orbital_gap_eV": 5.95, "zero_point_energy_kJ_per_mol": 564.0, "entropy_at_298_K_J_per_mol_K": 455, "strongest_harmonic_infrared_bands_[cm⁻¹,km/mol]": [[582, 87], [854, 100], [1189, 63], [3032, 116], [3914, 55]], "atoms_Å": "Ge 0.000 0.000 0.000; O -0.899 -1.369 -0.848; H -0.847 -2.170 -0.326; O -1.038 1.399 -0.539; C -1.300 1.586 -1.909; C -2.684 1.048 -2.253; C -1.253 3.081 -2.205; C -0.247 0.801 -2.738; N 0.936 0.458 -1.937; C 1.830 1.595 -1.736; C 1.654 -0.674 -2.513; H -3.441 1.604 -1.698; H -2.747 -0.004 -1.978; H -2.894 1.153 -3.321; H -1.975 3.593 -1.567; H -0.269 3.506 -2.005; H -1.510 3.282 -3.247; H 0.056 1.362 -3.630; H -0.682 -0.145 -3.057; H 1.307 2.379 -1.193; H 2.688 1.276 -1.143; H 2.184 1.988 -2.695; H 2.029 -0.436 -3.514; H 2.499 -0.927 -1.873; H 0.979 -1.526 -2.564"}}, {"species": "Hdmamp", "name": "1-dimethylamino-2-methyl-2-propanol", "formula": "C6H15NO", "smiles": "CN(C)CC(C)(C)O", "spin": "singlet"}], "run_times": ["search over shapes, conformers and spins, with the learned potential OrbMol-v2, 4 runs (3 to 45 atoms): 13 to 649 s each on 4 vCPUs (AMD EPYC).", "PBE0-D3(BJ) relaxations and vibrations, in the DFT code (45 atoms): 1,507 s on 16 vCPUs (AMD EPYC).", "single points in four functionals, with PBE0's charges and bond orders, in the DFT code (45 atoms): 431 s on 16 vCPUs (AMD EPYC).", "PBE0-D3(BJ) relaxations and vibrations, in the DFT code (3 atoms): 7 s on 4 vCPUs (AMD EPYC).", "single points in four functionals, with PBE0's charges and bond orders, in the DFT code (3 atoms): 13 s on 4 vCPUs (AMD EPYC).", "PBE0-D3(BJ) relaxations and vibrations, in the DFT code, 2 runs (23 to 25 atoms): 56 to 439 s each on 8 vCPUs (AMD EPYC).", "single points in four functionals, with PBE0's charges and bond orders, in the DFT code, 2 runs (23 to 25 atoms): 85 to 214 s each on 8 vCPUs (AMD EPYC).", "search for the saddle point, with the learned potential OrbMol-v2 (48 atoms): 1,756 s on 4 vCPUs (AMD EPYC).", "PBE0-D3(BJ) saddle search and vibrations, in the DFT code (48 atoms): 335 s on 32 vCPUs (AMD EPYC).", "single points in four functionals, with PBE0's charges and bond orders, in the DFT code (48 atoms): 364 s on 32 vCPUs (Intel Xeon)."]}